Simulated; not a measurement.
{"formula": "La2Fe2I", "space_group": "P6_3/mmc", "property": "optical response and colour of a metal", "method": {"name": "r²SCAN+rVV10", "program": "dft", "known_error": "In our tests on 21 metals, its reflectance near 633 nm missed the measured one by 4 percentage points in the median, but by 19 to 28 in copper, TiN and AuAl₂, and in an earlier test by 38 in VN."}, "notes": ["The spectrum is that of independent particles, without local fields or spin–orbit coupling. The free electrons' damping isn't calculated, but taken as 0.1 eV. The transitions between bands are smeared by 0.1 eV, and their lifetimes, which would smooth peaks and dips, are left out.", "A reflectance is a flat surface's at normal incidence, and the colour is that of its mirror reflection in daylight. They and ε are means over polarisations. The film is free-standing and has that mean ε, and the sunlight is AM1.5G. The sphere is far smaller than the wavelength, and a value for a range is a mean over photon energy.", "The lowest plasmon is taken as the first energy at which ε₁ rises through zero with an ε₂ under 2, or under 5 if that zero is sharp. The strongest peak of energy loss can lie far higher. Over 8 eV ε₁ often grazes zero, so the plasmon can be many eV wide, and another zero could have counted. Its energy hasn't been tested against measurement.", "The remaining notes are on the crystal's structure and ground state.", "A non-collinear magnetic order, of which none was calculated, may be lower.", "r²SCAN+rVV10 can give a metal moments that are too large, or that the real one lacks, and can choose the wrong order.", "r²SCAN puts the magnetic metals Cr, Fe and Co too low in energy beside many of their compounds, so this crystal's energy above the hull may be too high."], "caution": "The crystal's structure or ground state is in some doubt; see the notes after the results.", "structure": {"cell": {"a": 4.14, "c": 17.938}, "sites": [["La", "4e", 0, 0, 0.107], ["Fe", "4f", "1/3", "2/3", 0.5027], ["I", "2c", "1/3", "2/3", 0.25]], "relaxed_in": "r²SCAN+rVV10", "starting_structure": "a measured one from the Crystallography Open Database"}, "values": {"unscreened_plasma_energy_of_free_electrons_eV": 1.97, "polarisation_of_plasmon_and_onset": "across c", "lowest_plasmon_eV": 9.34, "interband_onset_eV": null, "reflectance_percent": {"450 nm": 44, "550 nm": 49, "633 nm": 50, "650 nm": 50}, "permittivity_at_633_nm": {"ε1": 5.1, "ε2": 19}, "interband_ε2": {"0.5 eV": 13, "0.75 eV": 15, "1 eV": 16, "1.25 eV": 17, "1.5 eV": 15, "2 eV": 18, "3 eV": 11, "5 eV": 5.9}, "colour_CIELAB": {"L*": 75, "a*": -1, "b*": 4, "C*": 4}, "sunlight_absorbed_by_an_opaque_piece_percent": 53, "daylight_through_a_10_nm_film_percent": 27, "width_of_hyperbolic_range_eV": null, "absorption_of_a_small_sphere_in_water_um2_per_um3": {"400 to 700 nm": 16, "700 to 1350 nm": 4.3}, "mean_interband_ε2_from_800_to_2500_nm": 16}, "ground_state": {"method": "r²SCAN+rVV10", "program": "dft", "energy_above_hull_meV_per_atom": 71, "magnetic_order": "antiferromagnetic"}, "notes_on_the_results": {"notes": ["The free electrons' plasma energy is 1.97 eV (2.4 across c and 0.3 along c). The plasmon is given for light polarised across c, where the crystal conducts best. That polarisation's ε₁ first rises through zero at 0.43 eV, but with an ε₂ of 22 that is too damped to count as a plasmon. The lowest zero that is sharp, or has little loss, is the plasmon at 9.34 eV.", "Up to 8 eV, the mean ε₂ of the transitions between bands has local peaks of 18 at 1.2 eV and 20 at 1.8 eV. For light polarised across c, the ε₂ of the transitions between bands is already over 1 at 0.3 eV, the lowest energy that is looked at, so no onset is given. A clear window, in which it stays under 1 just above the plasmon, is looked for only where the plasmon lies under 5 eV.", "At 633 nm, by axis, ε is 2.0 + 22i across c and 11 + 13i along c. Depending on the polarisation, the reflectance runs from 41 to 55%, a contrast of 14 points.", "The absorption of a small sphere of it in water has no strong, clear peak between 0.5 and 5 eV, but rises to 59 μm² per μm³ by 5 eV. The sphere's plasmon needs ε₁ near −3.5 and a small ε₂.", "From 0.3 eV, the lowest energy that is looked at, to 0.41 eV the crystal is hyperbolic: ε₁ is negative for one polarisation and positive for another, and in both larger in size than ε₂. The loss matters least at 0.32 eV, where ε is −25 + 32i across c and 21 + 4.7i along c. Its upper end is set by the negative ε₁, and just beyond it ε is −21 + 22i across c.", "These are the figures of the magnetic order that is given, and can change much with that order. The plasma energy and colour can be far off if the moments are false. Its magnetic order, with its orbitals, has less symmetry than the structure, and so adds to any difference between polarisations. Domains, or warmth, would average that part out. r²SCAN+rVV10 misplaces the f levels of La, so the transitions from or to them are unreliable.", "The order of its spins splits polarisations that the structure makes alike, so its contrast between polarisations and any hyperbolic range may owe something to that order, and aren't given as values.", "The remaining notes are on the crystal's structure and ground state.", "In its magnetic order, a distortion strains the crystal by up to 0.8% and shifts atoms by up to 0.01 Å, which is averaged out in the structure that is given."]}, "run_times": {"this_property": ["r²SCAN+rVV10 single point with independent-particle optics (20 atoms, 160 k-points, 282 empty bands, spin-polarised): 4.0 h on 16 vCPUs (AMD EPYC)."]}}